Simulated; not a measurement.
{"formula": "PdC10N2H8Br2Cl2", "space_group": "P-1", "property": "Bader charges", "method": {"name": "r²SCAN+rVV10, with Bader's analysis of the density", "program": "our DFT code", "known_error": "In our tests on over 100 crystals, our DFT code's and VASP's mean charges of an element differed by 0.01 e in the median, and by about 0.3 e at most, in perchlorates, where our DFT code's match a calculation with all the electrons."}, "notes": ["Sites are numbered by element in the order of the structure's list, and are given only where an element's atoms differ by 0.05 e or more.", "A Bader charge is not an oxidation state: in a salt it's usually smaller, and in an alloy it also counts how the atoms share the space.", "Our own script averages the atoms' charges, and gives any maximum of the density on a bond between two like atoms of a non-metal or metalloid to those atoms.", "The remaining notes are on the crystal's structure and ground state.", "In a crystal of molecules, the gap in r²SCAN+rVV10 was typically 35 to 45% narrower than by G₀W₀ in our tests."], "structure": {"cell": {"a": 5.351, "b": 7, "c": 9.444, "alpha": 74.94, "beta": 86.04, "gamma": 84.49}, "sites": [["N", "2i", 0.264, 0.9043, 0.8654], ["H", "2i", 0.0772, 0.6556, 0.872], ["H", "2i", 0.2085, 0.9549, 0.3303], ["H", "2i", 0.3665, 0.5435, 0.6892], ["H", "2i", 0.4784, 0.1414, 0.8481], ["Pd", "1a", 0, 0, 0], ["C", "2i", 0.2356, 0.7388, 0.8232], ["C", "2i", 0.3636, 0.0455, 0.2889], ["C", "2i", 0.3993, 0.6759, 0.7216], ["C", "2i", 0.4004, 0.2115, 0.3365], ["C", "2i", 0.4622, 0.0087, 0.8119], ["Br", "2i", 0.1852, 0.2803, 0.4852], ["Cl", "2i", 0.0497, 0.6956, 0.1693]], "relaxed_in": "r²SCAN+rVV10", "starting_structure": "a measured one from the Crystallography Open Database"}, "values": {"mean_charges_e": {"N": -1.28, "H": 0.12, "Pd": 0.74, "C": 0.2, "Br": -0.03, "Cl": -0.56}, "charges_of_unlike_sites_e": {"C1": 0.52, "C2": 0.03, "C3": 0.04, "C4": -0.11, "C5": 0.53}, "mean_basin_volumes_Å3": {"N": 11.9, "H": 6.1, "Pd": 18.7, "C": 10.4, "Br": 34.7, "Cl": 31.0}}, "ground_state": {"method": "r²SCAN+rVV10", "program": "our DFT code", "energy_above_hull_meV_per_atom": 292, "magnetic_order": "none"}, "notes_on_the_results": {"notes": ["The basins leave out 4% of the cell, where the density is under 0.001 electrons per bohr³."]}, "run_times": {"this_property": ["Our DFT code, r²SCAN+rVV10 single point with Bader charges (25 atoms, 140 k-points): 18 s on 16 vCPUs (AMD EPYC)."]}}